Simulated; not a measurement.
{"formula": "Bi12TiO20", "space_group": "I23", "property": "Raman spectrum", "method": {"name": "harmonic modes at Γ, from force constants, Born charges and Raman tensors by perturbation theory in r²SCAN, with Placzek's formula for a powder's areas at 532 nm and 300 K, off resonance", "program": "The DFT code, with our own scripts for the modes, their symmetries and their areas", "known_error": "In our tests on 40 insulators, half of 110 measured Raman lines were met within 1.4%, and nine in ten within 7%; the line of largest area was the one that is measured strongest in 8 of 10 crystals (whose spectra we took from memory), and no efficiency was set against a measured one."}, "notes": ["Strongest means of largest area. Widths aren't calculated, and a narrow line may stand taller.", "Only a few kinds of bond are examined in naming a mode's motion, so it may also stretch others.", "Polar modes are given at their transverse frequencies, with only the Raman area that is scattered within about 15 cm⁻¹ of those. Their longitudinal and oblique waves scatter at other frequencies, and are left out of the lines, the total and the shares.", "The vibrations are calculated without spin–orbit coupling, which can shift them with such heavy atoms.", "The remaining notes are on the crystal's structure and ground state.", "With spin–orbit coupling a gap in r²SCAN is usually too narrow, so it needn't be nearer the real one than the gap without."], "caution": "The crystal's structure or ground state is in some doubt; see the notes after the results.", "structure": {"cell": {"a": 10.216}, "sites": [["Bi", "24f", 0.0159, 0.1769, 0.3189], ["Ti", "2a", 0, 0, 0], ["O", "8c", 0.1932, 0.1932, 0.1932], ["O", "8c", 0.3967, 0.3967, 0.3967], ["O", "24f", 0.0125, 0.3667, 0.7479]], "relaxed_in": "r²SCAN", "starting_structure": "a calculated one from the Materials Project"}, "values": {"lines_allowed_by_symmetry": 40, "strongest_line_cm-1": 324, "strongest_line_percent_of_area": 21, "strongest_line_efficiency_1e-9_per_cm_per_sr": 760, "total_efficiency_1e-9_per_cm_per_sr": 3600, "lines": [{"frequency_cm-1": 43, "symmetry": "T", "area_percent_of_strongest": null, "kinetic_energy_and_motion": "Bi 94%"}, {"frequency_cm-1": 49, "symmetry": "T", "area_percent_of_strongest": null, "kinetic_energy_and_motion": "Bi 91%"}, {"frequency_cm-1": 55, "symmetry": "T", "area_percent_of_strongest": 45, "kinetic_energy_and_motion": "Bi 95%"}, {"frequency_cm-1": 63, "symmetry": "A", "area_percent_of_strongest": "<1", "kinetic_energy_and_motion": "Bi 90%"}, {"frequency_cm-1": 67, "symmetry": "E", "area_percent_of_strongest": 12, "kinetic_energy_and_motion": "Bi 97%"}, {"frequency_cm-1": 85, "symmetry": "T", "area_percent_of_strongest": 5, "kinetic_energy_and_motion": "Bi 90%"}, {"frequency_cm-1": 86, "symmetry": "E", "area_percent_of_strongest": "<1", "kinetic_energy_and_motion": "Bi 95%"}, {"frequency_cm-1": 87, "symmetry": "A", "area_percent_of_strongest": 32, "kinetic_energy_and_motion": "Bi 80%, O 20%"}, {"frequency_cm-1": 96, "symmetry": "T", "area_percent_of_strongest": 27, "kinetic_energy_and_motion": "Bi 87%"}, {"frequency_cm-1": 104, "symmetry": "T", "area_percent_of_strongest": 3, "kinetic_energy_and_motion": "Bi 70%, O 27%"}, {"frequency_cm-1": 111, "symmetry": "T", "area_percent_of_strongest": 2, "kinetic_energy_and_motion": "Bi 90%"}, {"frequency_cm-1": 123, "symmetry": "T", "area_percent_of_strongest": 15, "kinetic_energy_and_motion": "O 47%, Bi 28%, Ti 25%; shifts TiO₄ groups"}, {"frequency_cm-1": 128, "symmetry": "E", "area_percent_of_strongest": 13, "kinetic_energy_and_motion": "Bi 92%"}, {"frequency_cm-1": 128, "symmetry": "T", "area_percent_of_strongest": 6, "kinetic_energy_and_motion": "Bi 83%, O 16%"}, {"frequency_cm-1": 145, "symmetry": "A", "area_percent_of_strongest": 13, "kinetic_energy_and_motion": "Bi 78%, O 22%"}, {"frequency_cm-1": 163, "symmetry": "T", "area_percent_of_strongest": 6, "kinetic_energy_and_motion": "O 88%; turns TiO₄ groups"}, {"frequency_cm-1": 166, "symmetry": "A", "area_percent_of_strongest": 8, "kinetic_energy_and_motion": "O 73%, Bi 27%"}, {"frequency_cm-1": 187, "symmetry": "T", "area_percent_of_strongest": "<1", "kinetic_energy_and_motion": "O 94%"}, {"frequency_cm-1": 205, "symmetry": "T", "area_percent_of_strongest": 19, "kinetic_energy_and_motion": "O 79%, Bi 21%"}, {"frequency_cm-1": 225, "symmetry": "E", "area_percent_of_strongest": 16, "kinetic_energy_and_motion": "O 96%"}, {"frequency_cm-1": 229, "symmetry": "T", "area_percent_of_strongest": "<1", "kinetic_energy_and_motion": "O 91%"}, {"frequency_cm-1": 261, "symmetry": "T", "area_percent_of_strongest": 2, "kinetic_energy_and_motion": "O 88%"}, {"frequency_cm-1": 266, "symmetry": "A", "area_percent_of_strongest": 44, "kinetic_energy_and_motion": "O 88%"}, {"frequency_cm-1": 293, "symmetry": "E", "area_percent_of_strongest": 4, "kinetic_energy_and_motion": "O 98%"}, {"frequency_cm-1": 301, "symmetry": "T", "area_percent_of_strongest": "<1", "kinetic_energy_and_motion": "O 89%"}, {"frequency_cm-1": 305, "symmetry": "T", "area_percent_of_strongest": "<1", "kinetic_energy_and_motion": "O 88%"}, {"frequency_cm-1": 324, "symmetry": "A", "area_percent_of_strongest": 100, "kinetic_energy_and_motion": "O 91%; stretches Bi–O"}, {"frequency_cm-1": 355, "symmetry": "T", "area_percent_of_strongest": "<1", "kinetic_energy_and_motion": "O 95%; stretches Bi–O"}, {"frequency_cm-1": 359, "symmetry": "E", "area_percent_of_strongest": 2, "kinetic_energy_and_motion": "O 95%; stretches Bi–O"}, {"frequency_cm-1": 375, "symmetry": "T", "area_percent_of_strongest": 4, "kinetic_energy_and_motion": "O 93%; stretches Bi–O"}, {"frequency_cm-1": 450, "symmetry": "E", "area_percent_of_strongest": 3, "kinetic_energy_and_motion": "O 98%; stretches Bi–O"}, {"frequency_cm-1": 455, "symmetry": "T", "area_percent_of_strongest": "<1", "kinetic_energy_and_motion": "O 97%; stretches Bi–O"}, {"frequency_cm-1": 486, "symmetry": "T", "area_percent_of_strongest": 2, "kinetic_energy_and_motion": "O 96%; stretches Bi–O"}, {"frequency_cm-1": 524, "symmetry": "T", "area_percent_of_strongest": "<1", "kinetic_energy_and_motion": "O 96%; stretches Bi–O"}, {"frequency_cm-1": 551, "symmetry": "A", "area_percent_of_strongest": 65, "kinetic_energy_and_motion": "O 97%; stretches Bi–O"}, {"frequency_cm-1": 566, "symmetry": "T", "area_percent_of_strongest": "<1", "kinetic_energy_and_motion": "O 92%; stretches Bi–O"}, {"frequency_cm-1": 594, "symmetry": "T", "area_percent_of_strongest": 3, "kinetic_energy_and_motion": "O 91%; stretches Bi–O"}, {"frequency_cm-1": 628, "symmetry": "E", "area_percent_of_strongest": 5, "kinetic_energy_and_motion": "O 96%; stretches Bi–O"}, {"frequency_cm-1": 666, "symmetry": "T", "area_percent_of_strongest": 4, "kinetic_energy_and_motion": "O 72%, Ti 27%; stretches Ti–O antisymmetrically"}, {"frequency_cm-1": 718, "symmetry": "A", "area_percent_of_strongest": 10, "kinetic_energy_and_motion": "O 100%; stretches Ti–O symmetrically"}], "optical_modes_by_where_symmetry_allows_them": {"Raman": "8A + 8E", "Raman and infrared": "24T"}, "mean_electronic_permittivity": 5.7}, "ground_state": {"method": "r²SCAN", "program": "dft", "energy_above_hull_meV_per_atom": 0, "magnetic_order": "none"}, "notes_on_the_results": {"notes": ["Its lines under 50 cm⁻¹ aren't counted among the strongest, in the shares or in the efficiencies. They lie close to the laser's own line, and their areas go nearly as the inverse square of an unsure frequency. As calculated, and in percent of the strongest line above 50 cm⁻¹, those areas are 5 at 43 and 6 at 49 cm⁻¹.", "In the vibration at 324 cm⁻¹, with the largest move of an atom taken as 0.1 Å, the first-order changes of length include 0.00 to +0.08 Å for Bi–O (2.08 to 2.23 Å long, and changing most at 2.22).", "A separate calculation of its harmonic spectrum, by frozen waves, found no imaginary mode at its own wavevectors.", "The remaining notes are on the crystal's structure and ground state.", "The ground state's band edges weren't searched for again with spin–orbit coupling, so its gap with that may be too wide.", "Without spin–orbit coupling, a wide gap in r²SCAN of an oxide of Bi is typically within about 10% of the measured edge of absorption."]}, "run_times": {"this_property": ["r²SCAN DFPT Γ-point phonons, permittivity and Born charges with their ground state (33 atoms, 3×3×3 k-mesh, further k-points of its own for the field's response): 3.2 min on 16 vCPUs (AMD EPYC).", "r²SCAN DFPT Raman tensors and χ⁽²⁾ with their ground state (33 atoms, 2×2×2 k-mesh, 4×4×4 k-mesh for the density and further k-points of its own for the field's response): 5.0 min on 16 vCPUs (AMD EPYC).", "Together these used 2.2 vCPU-hours."]}}